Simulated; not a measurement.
{"formula": "MnTa2F12", "space_group": "P-1", "property": "relaxed structure and formation energy", "method": {"name": "r²SCAN+U+rVV10 (U = 1.7 eV on Mn)", "program": "dft", "known_error": "On oxides and halides with a U in our tests, it missed measured formation enthalpies by 0.03 eV per atom and volumes by 2% on average; but in 131 F-rich crystals, r²SCAN+rVV10, mostly without a U, made every volume smaller than the measured one, by 6% on average. Its competing phases and elements may have used any of our builds. Put on one zero, their energies agreed within 0.13 meV per atom in nine of ten, but about one magnetic run in fifty ended in another state."}, "notes": ["The values with spin–orbit coupling rest on a further run, with no atom moved and the spins started along c. All the others leave it out.", "The hull is built from a list of measured and predicted phases of these elements, in the same method. Most of those were relaxed by a learned potential and then loosely by DFT, which in a few left the potential's cell as it was.", "The energies of the metals with a U, and of O₂, F₂ and Cl₂, each have a shift that is fitted to measured formation enthalpies.", "In our tests on fluorides of Cr and Co, the method favoured the metal's higher valence by about 0.2 eV per metal atom, which bears on the energy above the hull.", "A label such as F1 counts that element's sites, in the structure's order.", "The formation energy is relative to Mn's fitted energy, bcc Ta and F₂'s fitted energy.", "Our list of phases has no other structure of this formula, so none was compared.", "In our tests on five chlorides and bromides, the gap in r²SCAN with a U was up to 1.5 eV too narrow. We have tested no fluoride, whose gap may be several eV too narrow.", "With spin–orbit coupling a gap in r²SCAN+U+rVV10 is usually too narrow, so it needn't be nearer the real one than the gap without.", "r²SCAN+U+rVV10 can choose the wrong magnetic order, or give one to a crystal that really has none."], "caution": "Some of these results are doubtful; see the notes after them.", "structure": {"cell": {"a": 4.993, "b": 5.465, "c": 8.732, "alpha": 74.54, "beta": 90.04, "gamma": 63.54}, "sites": [["Mn", "1a", 0, 0, 0], ["Ta", "2i", 0.2586, 0.5183, 0.7255], ["F", "2i", 0.0293, 0.2617, 0.4534], ["F", "2i", 0.0031, 0.7339, 0.8635], ["F", "2i", 0.0648, 0.2718, 0.7965], ["F", "2i", 0.466, 0.7351, 0.0704], ["F", "2i", 0.4478, 0.7472, 0.7086], ["F", "2i", 0.4662, 0.7323, 0.3723]], "relaxed_in": "r²SCAN+U+rVV10 (U = 1.7 eV on Mn)", "before_relaxation": {"source": "a guess, made by putting other elements into another crystal's structure, and relaxing or resizing it with learned potentials", "space_group": "P-1", "cell": {"a": 5.277, "b": 5.482, "c": 9.241, "alpha": 73.88, "beta": 88.37, "gamma": 62.52}, "sites": [["Mn", "1a", 0, 0, 0], ["Ta", "2i", 0.2805, 0.4957, 0.7371], ["F", "2i", 0.0161, 0.274, 0.4202], ["F", "2i", 0.0522, 0.7094, 0.8759], ["F", "2i", 0.1074, 0.2404, 0.8126], ["F", "2i", 0.4428, 0.7542, 0.0765], ["F", "2i", 0.4506, 0.7341, 0.7015], ["F", "2i", 0.4631, 0.7463, 0.3663]]}}, "values": {"formation_energy_eV_per_atom": -3.397, "energy_above_hull_meV_per_atom": 0, "band_gap_eV": 4.26, "gap_is_direct": false, "least_direct_gap_eV": 4.3, "density_g_per_cm3": 5.26, "volume_Å3_per_atom": 13.57, "magnetic_order": "ferromagnetic", "kind_of_order_is_decided_in_this_method": false, "net_moment_μB_per_formula_unit": 5.0, "formation_energy_with_spin_orbit_eV_per_atom": -3.395, "band_gap_with_spin_orbit_eV": 4.15, "dimensions_of_bonding": 2, "is_polar": false, "nearest_neighbours_Å": {"Ta–F": 1.85, "Mn–F": 2.1}, "neighbours": {"Mn": "6 F (2 at 2.10, 2 at 2.11 and 2 at 2.12 Å) [MnF₆ octahedron]", "Ta": "6 F at 1.85 to 1.99 Å [TaF₆ octahedron, angles 82 to 98°]", "F1, F5 and F6": "1 Ta at 1.85 to 1.86 Å", "F2, F3 and F4": "1 Ta at 1.96 to 1.99 Å and 1 Mn at 2.10 to 2.12 Å (Ta–F–Mn 137 to 144°)"}, "shortest_distances_of_other_pairs_Å": {"Mn–Ta": 3.81}, "lowest_mixture_of_other_formulas": [{"formula": "TaF5", "space_group": "C2/m", "share_of_atoms": 0.8, "formation_energy_eV_per_atom": -3.463, "structure_is_from": "the Materials Project"}, {"formula": "MnF2", "space_group": "Pbcn", "share_of_atoms": 0.2, "formation_energy_eV_per_atom": -2.944, "structure_is_from": "the Materials Project"}], "energy_above_that_mixture_meV_per_atom": -38}, "notes_on_the_results": {"notes": ["DFT reaches this structure both by itself and after a learned potential has taken the relaxation's first steps. No distortion of lower symmetry was looked for, except any that an order of spins or orbitals brings, so the crystal may be unstable against one.", "The lowest orders that were compared lie within 1 meV per magnetic atom of each other, so in this method the crystal would order only below about 10 K, if at all, unless other pairs of spins couple more strongly.", "Through its 6 F, Mn shares corners with 6 Ta. Through its 6 F, Ta shares corners with 3 Mn.", "The strongest bonds, judged by their lengths, form layers, and the shortest contact between those is F–F at 2.78 Å.", "The MnF₂ in the mixture lies 3 meV per atom below its usual form, which is in space group P4_2/mnm (COD 9007535).", "The magnetic order is undecided, since the lowest states are too close to rank with confidence.", "Occupations of the d shells' natural orbitals, out of 1 for each spin, with U = 1.7 eV on Mn: Mn, majority 1.00 × 3, 0.99 × 2 and minority 0.07, 0.06, 0.02 × 3.", "The band gap runs from the top of the valence bands at the zone-boundary point k = (0.5, 0.5, 0) in the majority spin to the bottom of the conduction bands at the zone-boundary point k = (0.5, 0, 0) in the other. The least direct gap within one spin lies at the zone-boundary point k = (0.5, 0.5, 0.5). Here k is in the reciprocal axes of the conventional cell."]}, "run_times": {"relaxation_and_ground_state": ["The learned potential PET-OMat, first guess at the structure, which DFT may not use (15 atoms): 12 s on 4 vCPUs (AMD EPYC).", "r²SCAN+U+rVV10 single point, 20 runs (spin-polarised): from 7 s (15 atoms, 48 k-points, light settings) to 22 s (30 atoms, 63 k-points, light settings) on 16 vCPUs (AMD EPYC), summing to 4.0 min.", "r²SCAN+U+rVV10 relaxation, 9 runs (spin-polarised): from 8 s (15 atoms, 32 k-points, 2 steps) to 49 s (30 atoms, 120 k-points, 2 steps) on 16 vCPUs (AMD EPYC), summing to 2.7 min.", "r²SCAN+U+rVV10 single point with band energies, 4 runs (15 atoms, spin-polarised): from 8 s (32 k-points, bands at 18 k-points) to 21 s (240 k-points, bands at 88 k-points) on 16 vCPUs (AMD EPYC), summing to 69 s.", "r²SCAN+U+rVV10+SOC single point with band energies, 2 runs (15 atoms, 32 k-points): 63 s (bands at 18 k-points) and 6.6 min (with a search for the band edges over many further k-points) on 16 vCPUs.", "Together these used 4.2 vCPU-hours."]}}